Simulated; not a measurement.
{"formula": "Cs4ZnO3", "space_group": "P2_1/c", "property": "band gap", "method": {"name": "HSE06, without phonons or spin–orbit coupling, but for the values that name the coupling", "program": "dft", "known_error": "In our tests on 31 oxides and halides of Zn, Cd, Ga, In, Ge, Sn or Sb, HSE06's gap was nearly always narrower than the measured one, by 0.55 eV on average."}, "notes": ["HSE06's band edges were sought on its k-mesh, at points where the ground state's bands lie at or near their edges, and where its own levels pointed to a narrower gap. So a place that symmetry doesn't fix is usually taken from those bands, and is only rough.", "Coordinates of k are in the reciprocal axes of the conventional cell."], "structure": {"cell": {"a": 7.057, "b": 18.32, "c": 6.971, "beta": 114.91}, "sites": [["Cs", "4e", 0.153, 0.0756, 0.1557], ["Cs", "4e", 0.2067, 0.6976, 0.1745], ["Cs", "4e", 0.2979, 0.5008, 0.2047], ["Cs", "4e", 0.3258, 0.196, 0.7881], ["Zn", "4e", 0.2857, 0.6163, 0.7865], ["O", "4e", 0.035, 0.5933, 0.8096], ["O", "4e", 0.3086, 0.6004, 0.5286], ["O", "4e", 0.4905, 0.161, 0.4825]], "relaxed_in": "r²SCAN+rVV10", "starting_structure": "a calculated one from the Materials Project"}, "values": {"band_gap_eV": 3.24, "gap_type": "indirect", "valence_top_at": "near k = (0.5, 0, −0.17)", "conduction_bottom_at": "Γ", "least_direct_gap_eV": 3.36, "least_direct_gap_at": "Γ", "band_gap_with_spin_orbit_eV": 3.24}, "ground_state": {"method": "r²SCAN+rVV10", "program": "dft", "energy_above_hull_meV_per_atom": 0, "band_gap_eV": 2.35, "magnetic_order": "none"}, "notes_on_the_results": {"notes": ["Spin–orbit coupling doesn't change the gap in r²SCAN on this structure, and so is taken not to change HSE06's."]}, "run_times": {"this_property": ["HSE06 single point with band energies (32 atoms, 12 k-points, bands at 8 k-points): 43 s on 32 vCPUs (AMD EPYC).", "r²SCAN single point (32 atoms, 12 k-points): 20 s on 4 vCPUs (AMD EPYC).", "r²SCAN single point (32 atoms, 60 k-points): 22 s on 16 vCPUs (AMD EPYC).", "r²SCAN single point with band energies, 3 runs (32 atoms, 12 k-points): from 13 s (bands at 17 k-points) to 21 s (bands at 43 k-points) on 16 vCPUs (AMD EPYC), summing to 53 s.", "r²SCAN+SOC single point with band energies (32 atoms, 12 k-points, with a search for the band edges over many further k-points): 23 s on 16 vCPUs (AMD EPYC).", "Together these used 50 vCPU-minutes.", "Of these, the runs added for a study of the band edges with spin–orbit coupling (methods run: r²SCAN, r²SCAN+SOC) used 27 vCPU-minutes.", "A calculation may also rest on runs that weren't added for it."]}}